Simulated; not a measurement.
{"formula": "KLi3Pa4O12", "space_group": "Im-3", "property": "band gap", "method": {"name": "HSE06, without phonons or spin–orbit coupling, but for the values that name the coupling", "program": "dft", "known_error": "In our three tests on gaps that end in an empty f level, HSE06 without spin–orbit coupling lay 0 to 1.1 eV above the measured optical gap."}, "notes": ["The change that spin–orbit coupling makes to the gap is from HSE06 made self-consistent with it.", "The remaining notes are on the crystal's structure and ground state.", "Few compounds of Pa have been made, so a missing competing phase is likelier than usual."], "values": {"band_gap_eV": 5.11, "gap_type": "direct", "valence_top_at": "H", "conduction_bottom_at": "H", "least_direct_gap_eV": 5.11, "band_gap_with_spin_orbit_eV": 4.54, "gap_type_with_spin_orbit": "indirect", "least_direct_gap_with_spin_orbit_eV": 4.61}, "structure": {"cell": {"a": 8.201}, "sites": [["K", "2a", 0, 0, 0], ["Li", "6b", 0, 0.5, 0.5], ["Pa", "8c", 0.25, 0.25, 0.25], ["O", "24g", 0, 0.1788, 0.3074]], "relaxed_in": "r²SCAN", "starting_structure": "a calculated one from the Alexandria database"}, "ground_state": {"method": "r²SCAN", "program": "dft", "energy_above_hull_meV_per_atom": 74, "band_gap_eV": 3.54, "band_gap_with_spin_orbit_eV": 2.99, "magnetic_order": "none"}, "run_times": {"this_property": ["HSE06 single point with band energies, 2 runs (20 atoms, 3×3×3 k-mesh): 53 s (bands at 1 k-point) and 64 s (bands at 3 k-points) on 16 vCPUs (Intel Xeon).", "HSE06+SOC single point with band energies (20 atoms, 3×3×3 k-mesh, bands at 1 k-point): 3.4 min on 32 vCPUs (Intel Xeon).", "Together these used 2.3 vCPU-hours."]}}